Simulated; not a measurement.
{"formula": "Li2PtF6", "space_group": "P4_2/mnm", "property": "Seebeck coefficient against doping and temperature", "of": {"carriers": "holes"}, "method": {"name": "Boltzmann equation at a constant relaxation time, on r²SCAN's bands with spin–orbit coupling", "program": "The DFT code and BoltzTraP2 26.3.1", "known_error": "In our only tests with gaps over 1 eV in r²SCAN, on three oxides and TiCoSb, whose gaps reach 2.2 eV, it fell short of all 14 measured coefficients, typically by a third. Our checks add no k-points between the lines that a note describes, so a value can occasionally be off by several times what they show, above all where many bands cross near an edge, as in a supercell."}, "notes": ["Each mass is that of one parabolic band with as many holes and the same conductivity or Seebeck coefficient.", "The values without an axis are for grains of all orientations side by side.", "While one sign of carrier conducts, the coefficient depends on how the relaxation time changes with energy, and not on its length. The second set of values has scattering in proportion to the density of states, which in doped crystals missed measurements by more, nearly always falling short, and sometimes had the wrong sign.", "Doping only moves the Fermi level in the static crystal's bands, which is crude at 10²¹ per cm³. Phonon drag and polarons are left out, and whether the crystal can be so doped or so heated isn't calculated.", "The remaining notes are on the crystal's structure and ground state.", "In our tests on compounds of Rh, Ir, Pd, Pt or Au with oxygen or a halogen, the gap in r²SCAN was typically 30 to 50% narrower than HSE06's, which may itself be too wide.", "With spin–orbit coupling a gap in r²SCAN is usually too narrow, so it needn't be nearer the real one than the gap without."], "caution": "Some of these results are doubtful; see the notes after them.", "values": {"net_doping_per_cm3": [1e+18, 1e+19, 1e+20, 1e+21], "seebeck_coefficient_microvolt_per_K": {"300 K": [847, 649, 450, 250], "600 K": [858, 660, 461, 259], "900 K": [860, 661, 462, 260]}, "seebeck_coefficient_with_scattering_by_density_of_states_microvolt_per_K": {"300 K": [837, 638, 440, 242], "600 K": [860, 661, 462, 261], "900 K": [863, 665, 466, 264]}, "seebeck_coefficient_by_axis_microvolt_per_K": {"a": {"300 K": [840, 642, 443, 243], "600 K": [854, 656, 457, 255], "900 K": [857, 659, 460, 258]}, "c": {"300 K": [883, 685, 486, 283], "600 K": [873, 674, 476, 273], "900 K": [869, 670, 471, 269]}}, "conductivity_over_relaxation_time_1e18_per_ohm_m_s": {"300 K": [0.00055, 0.0055, 0.055, 0.52], "600 K": [0.00032, 0.0032, 0.031, 0.3], "900 K": [0.00022, 0.0022, 0.022, 0.21]}, "conductivity_over_relaxation_time_by_axis_1e18_per_ohm_m_s": {"a": {"300 K": [0.00069, 0.0069, 0.069, 0.65], "600 K": [0.00038, 0.0038, 0.038, 0.36], "900 K": [0.00026, 0.0026, 0.026, 0.25]}, "c": {"300 K": [0.00027, 0.0027, 0.027, 0.27], "600 K": [0.00019, 0.0019, 0.019, 0.18], "900 K": [0.00014, 0.0014, 0.014, 0.13]}}, "fermi_level_below_the_valence_band_top_eV": {"300 K": [-0.22, -0.16, -0.1, -0.04], "600 K": [-0.47, -0.35, -0.23, -0.11], "900 K": [-0.72, -0.54, -0.36, -0.18]}, "conductivity_mass_in_electron_masses": {"300 K": [51, 51, 52, 54], "600 K": [89, 89, 90, 93], "900 K": [130, 130, 130, 130]}, "seebeck_mass_in_electron_masses": {"300 K": [15, 15, 15, 15], "600 K": [8.4, 8.4, 8.4, 7.9], "900 K": [5.7, 5.7, 5.6, 5.3]}, "highest_power_factor_over_relaxation_time_1e10_W_per_m_K2_s": {"300 K": 3.3, "600 K": 2.0, "900 K": 1.4}, "doping_at_that_power_factor_per_cm3": {"300 K": 1e+21, "600 K": 1e+21, "900 K": 1e+21}, "seebeck_coefficient_at_that_power_factor_microvolt_per_K": {"300 K": 250, "600 K": 259, "900 K": 260}, "gap_of_these_bands_eV": 2.93}, "structure": {"cell": {"a": 4.624, "c": 9.117}, "sites": [["Li", "4e", 0, 0, 0.3366], ["Pt", "2a", 0, 0, 0], ["F", "4f", 0.2973, 0.2973, 0], ["F", "8j", 0.3063, 0.3063, 0.3379]], "relaxed_in": "r²SCAN", "starting_structure": "a calculated one from the Materials Project"}, "ground_state": {"method": "r²SCAN", "program": "dft", "energy_above_hull_meV_per_atom": 0, "magnetic_order": "none"}, "notes_on_the_results": {"notes": ["The holes are so heavy that they may hop rather than move in bands, which the calculation assumes.", "The bands have a gap of 2.93 eV, against a gap of 3.09 eV without spin–orbit coupling.", "Within 0.3 eV of their top, the valence bands have maxima at Γ (one valley), at Z (one valley) and at A (one valley, 0.04 eV lower). Valleys with a barrier of under 15 meV between them count as one. Where two bands cross, the interpolation can make the crossing look like a valley.", "The sums count the calculated bands' states within 1.2 eV of the band edges, with BoltzTraP2's limit on the Fermi function's argument (fd._FD_XMAX) set to 60. For the second set, our script finds the mean squared velocity at each energy in bins of 0.005 meV, on up to eight randomly shifted k-meshes.", "BoltzTraP2 interpolated the bands from 819 k-points that symmetry leaves distinct, and misses further points near the edges by about 1 meV. The crystal's lattice planes lie up to 9.1 Å apart, so each k-point near a band edge was put on a line of 16 across the zone, at right angles to those planes. As a check, the sums were repeated with lines of half as many, and with a Fourier series that is smoother from one line to the next, each time with other random shifts. That changes the given tables of Seebeck coefficients and conductivities by 3% or less, with a coefficient's size taken as at least 86 μV/K and at most 500.", "The highest power factor is sought among the dopings of 10¹⁷ to 10²¹ per cm³ that give the coefficient the carriers' own sign, and leave the Fermi level within 0.5 eV of the gap. At 300, 600 and 900 K it is still rising at one of those limits.", "The remaining notes are on the crystal's structure and ground state.", "The crystal's relaxation began in space group P2_1/c with 18 atoms in the primitive cell, and ended within 0.03 Å of the higher symmetry of space group P4_2/mnm."]}, "run_times": {"this_property": ["r²SCAN+SOC single point with band energies, 3 runs (18 atoms, 48 k-points): from 26 s (bands at 67 k-points) to 66 s (bands at 151 k-points) on 16 vCPUs (Intel Xeon), summing to 2.0 min.", "r²SCAN+SOC single point with band energies, 3 runs (18 atoms, 48 k-points): from 36 s (bands at 200 k-points) to 1.7 min (bands at 199 k-points) on 16 vCPUs (Intel Xeon), summing to 3.6 min.", "BoltzTraP2, band interpolation and Boltzmann transport, 3 runs (18 atoms, 10 bands): from 21 s (447 irreducible k-points) to 26 s (819 irreducible k-points) on 4 vCPUs (AMD EPYC), summing to 69 s.", "BoltzTraP2, band interpolation and search for valleys (18 atoms, 10 bands, 226 irreducible k-points): 4 s on 4 vCPUs (AMD EPYC).", "Together these used 95 vCPU-minutes."]}}